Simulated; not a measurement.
{"formula": "CrVO3", "space_group": "R-3", "property": "electric field gradients and quadrupole couplings", "method": {"name": "r²SCAN+U (U = 1 eV on Cr and 1 eV on V)", "program": "dft", "known_error": "In our tests on 74 crystals, none a known magnet or with a U, 83 quadrupole couplings lay typically 10% from the measured ones, but small ones can be far off, and in four salts with nearly degenerate d orbitals Fe's Mössbauer splittings were mostly 1.6 to 3 times too large."}, "notes": ["The gradients are for atoms at rest. Vzz is the tensor's principal value of largest size. A coupling is the size of eQVzz/h, for the isotope's tabulated quadrupole moment Q (Stone, IAEA, INDC(NDS)-0833, 2021).", "The gradients are those of the magnetic state, whose order, uneven filling of the orbitals or slight distortion can give a site a gradient or an asymmetry that the structure's symmetry forbids. Where it makes a site's atoms differ, the largest is given. An NQR line leaves out the hyperfine field of that order, which would split it.", "The remaining notes are on the crystal's structure and ground state.", "In our tests on oxides, the gap in r²SCAN with a U missed measured ones by 0.5 eV on average, and was about as often too wide as too narrow.", "r²SCAN+U can choose the wrong magnetic order, or give one to a crystal that really has none."], "caution": "The crystal's structure or ground state is in some doubt; see the notes after the results.", "structure": {"cell": {"a": 4.991, "c": 13.812}, "sites": [["Cr", "6c", 0, 0, 0.1531], ["V", "6c", 0, 0, 0.3504], ["O", "18f", 0.001, 0.3064, 0.7511]], "relaxed_in": "r²SCAN+U (U = 1 eV on Cr and 1 eV on V)", "starting_structure": "a calculated one from the Open Quantum Materials Database"}, "values": {"sites": {"Cr": {"Vzz_1e21_V_per_m2": -0.023, "asymmetry": 0.0, "isotope": "53Cr", "quadrupole_coupling_size_MHz": 0.083, "highest_NQR_line_MHz": 0.042}, "V": {"Vzz_1e21_V_per_m2": 7.71, "asymmetry": 0.0, "Vzz_axis": "along c", "isotope": "51V", "quadrupole_coupling_size_MHz": 9.69, "highest_NQR_line_MHz": 2.08}, "O": {"Vzz_1e21_V_per_m2": -4.0, "asymmetry": 0.27, "isotope": "17O", "quadrupole_coupling_size_MHz": 2.47, "highest_NQR_line_MHz": 0.731}}}, "ground_state": {"method": "r²SCAN+U", "program": "dft", "energy_above_hull_meV_per_atom": 1, "magnetic_order": "antiferromagnetic"}, "notes_on_the_results": {"notes": ["By Löwdin's projections, V's d orbitals hold 3.29 electrons, and dxy + dx²−y² − (dxz + dyz)/2 − dz² is +0.49, with z along the axis of Vzz. These counts move charge from anions to cations, so they compare only between sites with like neighbours, and to about 0.03 electron. A positive imbalance makes Vzz more positive, but uneven p orbitals, which aren't counted, often outweigh it.", "The remaining notes are on the crystal's structure and ground state.", "The electrons with a U may settle in several states, and this is the lowest that a search found in this cell."]}, "run_times": {"this_property": ["r²SCAN+U single point with electric field gradients (20 atoms, 256 k-points, spin-polarised): 23 s on 16 vCPUs (AMD EPYC).", "r²SCAN+U single point (20 atoms, 256 k-points, spin-polarised): 26 s on 16 vCPUs (AMD EPYC).", "Together these used 13 vCPU-minutes."]}}